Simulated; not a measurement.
{"step": "Ga• + H₂ → Ga–H + H", "site": "a dangling bond on Ga, backed by three N", "place": "0.7 Å into the GaN from interface 1, the Ga face, (0001), of GaN under SiO₂", "stack": "SiO₂ on the polar faces of GaN", "series": ["a molecule that passivates one dangling bond and frees an H atom (at H156, a dangling bond on Ga, backed by three N) in a stack of SiO₂ on the polar faces of GaN, by the molecule", "the step X• + H₂ → X–H + H (X is the site's own atom), at the dangling bonds in a stack of SiO₂ on the polar faces of GaN"], "model": "The clean cell has 266 atoms and is 11.5 × 11.5 Å in the plane. It repeats 12 Å of GaN and 13 Å of amorphous SiO₂, with no vacuum. In the plane the GaN has r²SCAN's lattice constant (a = 3.184 Å). The film is one small, fully bonded network of about 2.3 g/cm³, which stands in for the glass. Interface 1 has 12 Ga–O bonds to the film. Interface 2 has seven N–Si and four N–Ga bonds to the film, with four Ga atoms in the film beside it. Both faces' bonding was chosen by counting electrons, to fill every bond and to offset the crystal's polarisation. The cell has one threefold Ga atom and three threefold O atoms. The cell is one of 48 networks that were annealed by switching bonds under a model of springs, with six H atoms on chosen sorts of site. The learned potential PET-MAD relaxed the lowest, and r²SCAN chose among eight for a low energy, a clean gap, a small field in the channel and a usual density. The cell was aged until 47 anneals and pushes with PET-MAD proposed nothing that r²SCAN put 0.01 eV lower. r²SCAN then relaxed its atoms and its period. A real interface has many local structures, and this is only one.", "method": "Plane-wave PAW DFT in our DFT code, with waves that fade out about a cutoff of 510 eV and end at 561, the one k-point (¼, ¼, ¼) and 0.01 eV of Gaussian smearing. A model of springs sketched routes for this step, with its possible partners and the sides from which they meet. A learned potential followed those, and proposed 2 routes. The meta-GGA r²SCAN took a single point at each one's top, and relaxed the ends of each, with all atoms free in a fixed lattice. It ran a climbing-image nudged elastic band of five inner images on 1 of them. The screened hybrid HSE06 then relaxed that route's ends and band again. The values in the double range-separated hybrid HISS and the long-range corrected hybrid LC-ωPBE are single points on HSE06's structures. The values in r²SCAN+rVV10 and the GGA RPBE are single points on r²SCAN's structures. The periodic images of each stage's fitted dipole are removed by this study's own model of layered dielectrics. Every functional's start, top and end were solved with a search for lower electronic states. This is one step at one site of one model, and another mechanism can be lower. The energies have no vibrations, tunnelling or temperature.", "known_errors": "Against 10 measured activation energies of H₂'s reaction with dangling bonds and of the H's loss, with zero-point terms, HSE06 was 0.35 eV off on average (16% of their size). That missed our marks, but beat predicting no change between like cases. The others' mean misses were: HISS 0.36 eV (17%), r²SCAN 0.39 eV (18%). At the Si and Ge of a channel, its barriers counted from H₂ in the gas were on average 0.33 eV too low (21%), and its energies to free an H atom 0.48 eV too high (18%). Some of the measured barriers count from H₂ dissolved in the oxide, which could move that first error by 0.1 eV (6%) either way. Those are all in Si, SiGe, SiC or SiO₂, and no other material's, passivant's or step's energy was checked. In 162 cases drawn at random, a wider search from another seed found a top over 0.1 eV lower in r²SCAN for 11, by up to 1.05 eV (65% of its barrier). In 124 cases, VASP's r²SCAN barrier on the same structures differed by 0.01 eV on average (0.9%). A site alone was relaxed once from the clean stack's structure, with no search for lower forms. ", "notes": ["In HSE06 and r²SCAN the H that is given off ends bonded to Ga136, and not as a free atom.", "In HSE06 the program warned that an end may lie above its minimum, which would make the barrier from it too low."], "conventions": "The reaction energy is the end's less the start's. Each is this route's own local minimum, with the reactants or the products side by side, and their lowest form can lie well under it. Atoms keep their numbers in the clean stack, but for added ones and the site's own H, which follow those, and z runs across the layers. Each near atom is given in one periodic image, so a bond may cross the cell's edge. An IAO charge is an atom's charge in our DFT code's intrinsic atomic orbitals.", "bonds_in_HSE06": {"broken": ["N122–Ga136", "H267–H268"], "formed": ["Ga136–H268", "Ga138–H267"]}, "barrier_eV": {"HSE06": 0.93, "HISS": 0.91, "LC-ωPBE": 0.9, "r²SCAN": 0.81, "r²SCAN+rVV10": 0.82, "RPBE": 0.9}, "reverse_barrier_eV": {"HSE06": 0.26, "HISS": 0.47, "LC-ωPBE": 0.46, "r²SCAN": 0.23, "r²SCAN+rVV10": 0.21, "RPBE": 0.02}, "reaction_energy_eV": {"HSE06": 0.67, "HISS": 0.45, "LC-ωPBE": 0.44, "r²SCAN": 0.59, "r²SCAN+rVV10": 0.61, "RPBE": 0.88}, "eV over the neutral dangling bond alone and H₂ in the gas": {"start": {"HSE06": 0.08, "HISS": 0.03, "LC-ωPBE": 0.05, "r²SCAN": -0.01, "r²SCAN+rVV10": -0.12, "RPBE": 0.3}, "top": {"HSE06": 1.0, "HISS": 0.94, "LC-ωPBE": 0.96, "r²SCAN": 0.8, "r²SCAN+rVV10": 0.7, "RPBE": 1.2}, "end": {"HSE06": 0.74, "HISS": 0.48, "LC-ωPBE": 0.49, "r²SCAN": 0.58, "r²SCAN+rVV10": 0.49, "RPBE": 1.18}}, "eV over the neutral passivated site alone and a free H atom": {"start": {"HSE06": -1.17, "HISS": -1.07, "LC-ωPBE": -0.99, "r²SCAN": -1.34, "r²SCAN+rVV10": -1.42, "RPBE": -1.28}, "top": {"HSE06": -0.24, "HISS": -0.16, "LC-ωPBE": -0.08, "r²SCAN": -0.53, "r²SCAN+rVV10": -0.6, "RPBE": -0.38}, "end": {"HSE06": -0.5, "HISS": -0.62, "LC-ωPBE": -0.55, "r²SCAN": -0.75, "r²SCAN+rVV10": -0.81, "RPBE": -0.4}}, "reaction_energy_between_the_separated_parts_eV": {"HSE06": 1.24, "HISS": 1.1, "LC-ωPBE": 1.04, "r²SCAN": 1.33, "r²SCAN+rVV10": 1.3, "RPBE": 1.58}, "agreement_of_the_functionals": {"spread_of_the_barrier": "0.12 eV, or 13% of HSE06's barrier", "all_give_the_reaction_energy_one_sign": true}, "paths": {"HSE06": {"distance_along_it_angstrom": [0.0, 1.01, 2.03, 3.14, 4.08, 5.0, 5.87], "uncorrected_energy_eV": [0.0, 0.01, -0.02, 0.15, 0.32, 0.93, 0.67], "lengths_angstrom": {"N122–Ga136": [1.97, 1.92, 1.91, 1.92, 1.99, 2.02, 2.78], "Ga136–H268": [2.8, 2.52, 2.16, 2.16, 2.01, 1.77, 1.55], "Ga138–H267": [3.52, 3.26, 3.05, 2.38, 1.94, 1.56, 1.52], "H267–H268": [0.75, 0.75, 0.76, 0.77, 0.86, 1.98, 2.55]}}, "r²SCAN": {"distance_along_it_angstrom": [0.0, 0.05, 1.91, 2.95, 3.41, 4.43, 5.4], "uncorrected_energy_eV": [0.0, 0.0, 0.01, 0.17, 0.26, 0.81, 0.59], "lengths_angstrom": {"N122–Ga136": [1.98, 1.98, 1.92, 1.93, 1.96, 2.01, 2.76], "Ga136–H268": [2.8, 2.79, 2.17, 2.12, 2.04, 1.69, 1.54], "Ga138–H267": [3.52, 3.49, 3.04, 2.38, 2.13, 1.58, 1.52], "H267–H268": [0.75, 0.75, 0.76, 0.78, 0.82, 1.93, 2.6]}}}, "hydrogen's_vibrations_in_r²SCAN": {"moving_atoms_with_all_others_held": ["H267", "H268"], "harmonic_modes_per_cm": {"start": [204, 275, 366, 443, 479, 4333], "top": ["487i", 443, 478, 617, 1187, 1748], "end": [508, 553, 611, 659, 1972, 2167], "H₂ in the gas": [4437]}, "zero_point_energy_to_add_eV": {"barrier": {"H": -0.101, "D": -0.071}, "top_over_H₂_in_the_gas": {"H": 0.0, "D": 0.0}, "reverse_barrier": {"H": -0.124, "D": -0.088}, "reaction_energy": {"H": 0.023, "D": 0.016}}}, "rates": {"about": "Estimates as (kT/h) exp(−barrier/kT), with any zero-point term above, and with no entropy or tunnelling. They are for atoms that already lie as at that end, so the supply of a reactant isn't in them. A barrier under 0.15 eV has none, nor has a path with no top between its ends, or an end that is held or that lies over a dip. The isotope ratio is from the harmonic partition functions of the modes above. An error of 0.1 eV is a factor of 18 at 125 °C, and of 6 at 400 °C.", "forward at 125 °C": {"log10_per_second": {"HSE06": 2.4, "HISS": 2.7, "LC-ωPBE": 2.8, "r²SCAN": 3.9, "r²SCAN+rVV10": 3.8, "RPBE": 2.8}, "spread_in_decades": 1.5, "rate_over_that_with_D_for_every_moving_H": 3.9}, "forward at 400 °C": {"log10_per_second": {"HSE06": 6.9, "HISS": 7.1, "LC-ωPBE": 7.2, "r²SCAN": 7.8, "r²SCAN+rVV10": 7.8, "RPBE": 7.2}, "spread_in_decades": 0.9, "rate_over_that_with_D_for_every_moving_H": 2.6}, "reverse at 125 °C": {"log10_per_second": {"HISS": 8.5, "LC-ωPBE": 8.7}, "spread_in_decades": 0.2, "rate_over_that_with_D_for_every_moving_H": 3.0}, "reverse at 400 °C": {"log10_per_second": {"HISS": 10.6, "LC-ωPBE": 10.6}, "spread_in_decades": 0.0, "rate_over_that_with_D_for_every_moving_H": 2.0}}, "electrons_in_HSE06": {"gap of GaN, eV": 3.21, "start": {"iao_charges": {"H267": 0.01, "H268": 0.02, "Ga138": 0.6}, "hirshfeld_spins": {"Ga138": 0.51, "N122": 0.08}, "localised orbitals over the valence edge of GaN": [{"eV": 2.21, "spin": "up", "filling": 1.0, "largest_shares": {"Ga138": 0.48, "N122": 0.09, "N125": 0.08}}, {"eV": 4.35, "spin": "down", "filling": 0.0, "largest_shares": {"Ga138": 0.23, "N122": 0.05, "N125": 0.04, "N124": 0.04}}]}, "top": {"iao_charges": {"H267": -0.12, "H268": 0.1, "Ga138": 0.68}, "hirshfeld_spins": {"H268": 0.38, "N122": 0.19, "Ga136": 0.13}, "localised orbitals over the valence edge of GaN": [{"eV": 1.4, "spin": "down", "filling": 0.0, "largest_shares": {"H268": 0.42, "N122": 0.18, "Ga136": 0.09}}]}, "end": {"iao_charges": {"H267": -0.12, "H268": -0.09, "Ga138": 0.66}, "hirshfeld_spins": {"N122": 0.7}, "localised orbitals over the valence edge of GaN": [{"eV": -0.45, "spin": "down", "filling": 1.0, "largest_shares": {"H267": 0.16, "N124": 0.07, "H155": 0.05, "Ga138": 0.04}}, {"eV": 2.09, "spin": "down", "filling": 0.0, "largest_shares": {"N122": 0.62}}]}}, "ends_in_HSE06": {"start": [{"atom": "H267", "bonds_angstrom": {"H268": 0.748}}, {"atom": "H268", "bonds_angstrom": {"H267": 0.748}}, {"atom": "Ga138", "bonds_angstrom": {"N125": 1.984, "N124": 1.984, "N122": 2.008}, "bond_angles_degrees": [103.7, 105.6, 112.0]}], "end": [{"atom": "H267", "bonds_angstrom": {"Ga138": 1.524}}, {"atom": "H268", "bonds_angstrom": {"Ga136": 1.548}}, {"atom": "Ga138", "bonds_angstrom": {"H267": 1.524, "N125": 1.947, "N122": 1.949, "N124": 1.955}, "bond_angles_degrees": [101.5, 107.2, 107.7, 111.4, 113.5, 114.6]}]}, "near_atoms_in_HSE06_angstrom": {"start": {"H268": [0.57, -1.59, 0.92], "Ga136": [-0.67, -0.87, -1.49], "H267": [0.86, -0.91, 1.04], "N122": [-0.22, 0.99, -1.95], "Ga138": [1.62, 1.56, -1.36], "O226": [-0.15, 1.09, 2.49], "N121": [0.81, -2.04, -1.93], "O153": [-1.67, -2.12, -0.01], "O228": [-2.01, -0.74, 2.25], "O266": [2.37, 0.54, 2.06], "Ga148": [-1.49, 2.41, -1.58], "Ga137": [2.62, -1.39, -1.47], "Si198": [1.36, 1.63, 2.71], "N129": [-2.36, -1.25, -2.3], "N124": [2.88, 0.32, -2.25], "O151": [3.77, -0.37, 0.0], "O259": [1.66, 3.08, 2.06], "Si191": [3.83, 0.02, 1.6], "O154": [0.8, -4.13, 0.47], "N125": [2.11, 3.34, -2.08], "O263": [2.85, -3.26, 1.78], "Ga141": [0.77, 4.57, -1.41], "Ga140": [4.61, 0.69, -1.48], "Si178": [1.7, -4.41, 1.75], "Ga143": [3.8, 3.83, -1.23]}, "top, those over 0.1 Å from the start": {"H268": [0.0, 0.0, 0.0], "Ga136": [-0.6, -0.79, -1.47], "H267": [1.46, 1.33, 0.08], "N122": [-0.19, 1.09, -2.09], "O153": [-1.78, -2.31, 0.08], "O266": [2.38, 0.47, 2.12]}, "end, those over 0.1 Å from the start": {"H268": [-0.42, 0.11, -0.15], "Ga136": [-0.71, -1.09, -1.08], "H267": [1.67, 1.55, 0.1], "N122": [-0.08, 1.38, -2.18], "Ga138": [1.7, 1.64, -1.42], "O153": [-1.8, -2.36, 0.09], "O266": [2.37, 0.45, 2.12], "N129": [-2.27, -1.25, -2.22]}}, "run_times": ["r²SCAN relaxation in our DFT code (266 atoms): 59 s on 16 vCPUs (AMD EPYC).", "r²SCAN single point with a search for lower states in our DFT code, 5 runs (265 to 267 atoms): 203 to 466 s each on 16 vCPUs (AMD EPYC, Intel Xeon).", "sketches of the reaction's routes from a model of springs: 4 s on 2 vCPUs (AMD EPYC).", "searches for saddles and their ends with a learned potential, and not DFT (267 atoms): 43 s on one shared H100.", "r²SCAN single point in our DFT code, 2 runs (267 atoms): 95 to 170 s each on 16 vCPUs (AMD EPYC, Intel Xeon).", "r²SCAN relaxation of a reaction's end in our DFT code, 6 runs (265 to 267 atoms): 158 to 1,619 s each on 16 vCPUs (AMD EPYC, Intel Xeon).", "r²SCAN elastic band in our DFT code (267 atoms): 1,713 s on 32 vCPUs (AMD EPYC).", "HSE06 relaxation in our DFT code (266 atoms): 371 s on 16 vCPUs (AMD EPYC).", "HSE06 single point with a search for lower states in our DFT code, 5 runs (265 to 267 atoms): 35 to 52 s each on one H200.", "HSE06 relaxation of a reaction's end in our DFT code, 3 runs (265 to 267 atoms): 22 to 23 s each on one H200.", "HSE06 elastic band in our DFT code (267 atoms): 362 s on one H200.", "HISS single point with a search for lower states in our DFT code, 5 runs (265 to 267 atoms): 51 to 93 s each on one H200.", "RPBE single point with a search for lower states in our DFT code, 5 runs (265 to 267 atoms): 160 to 342 s each on 16 vCPUs (AMD EPYC, Intel Xeon).", "r²SCAN+rVV10 single point with a search for lower states in our DFT code, 5 runs (265 to 267 atoms): 204 to 552 s each on 16 vCPUs (AMD EPYC, Intel Xeon).", "LC-ωPBE single point with a search for lower states in our DFT code, 5 runs (265 to 267 atoms): 81 to 97 s each on one H200.", "r²SCAN displacements of hydrogen in our DFT code, 3 runs (267 atoms): 664 to 750 s each on 16 vCPUs (AMD EPYC)."]}